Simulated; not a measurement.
{"formula": "K2CdZnAs2", "space_group": "Ibam", "property": "spin–orbit splittings at the band edges", "method": {"name": "r²SCAN with spin–orbit coupling", "program": "dft", "known_error": "In our tests on 11 semiconductors with no atom heavier than tellurium, r²SCAN's split-off energies were typically 5% under the measured ones (in Carrier and Wei, arXiv:cond-mat/0403409), while its gaps are usually too narrow, and its spin splittings have had only one test against measurement (Sakano et al., arXiv:1205.3005)."}, "notes": ["The bands, and so the gap, were made self-consistent with spin–orbit coupling, with no atom moved.", "The crystal has an inversion, which with time reversal keeps every level twofold, so no band's spins are split.", "Coordinates of k are in the reciprocal axes of the conventional cell."], "caution": "The crystal's structure or ground state is in some doubt; see the notes after the results.", "values": {"r²SCAN_gap_without_the_coupling_eV": 0.69, "r²SCAN_gap_with_the_coupling_eV": 0.63, "valence_top_at": "zone-boundary point k = (0, 1, 0)", "conduction_bottom_at": "Γ", "valence_spin_splitting_meV": 0, "valence_spin_splitting_coefficient_α_eV_Å": 0, "conduction_spin_splitting_meV": 0, "conduction_spin_splitting_coefficient_α_eV_Å": 0}, "structure": {"cell": {"a": 6.263, "b": 15.532, "c": 6.245}, "sites": [["K", "8j", 0.2435, 0.1747, 0], ["Cd", "4a", 0, 0, 0.25], ["Zn", "4b", 0.5, 0, 0.25], ["As", "8j", 0.2287, 0.4011, 0]], "relaxed_in": "r²SCAN+rVV10", "starting_structure": "a calculated one from the Alexandria database"}, "ground_state": {"method": "r²SCAN+rVV10", "program": "dft", "energy_above_hull_meV_per_atom": 23, "magnetic_order": "none"}, "notes_on_the_results": {"notes": ["Without the coupling, neither edge is a threefold level that lies clear of the other bands, so no split-off energy is given.", "The remaining notes are on the crystal's structure and ground state.", "At its size, the gap in r²SCAN+rVV10 is typically 20 to 40% too narrow, by our tests, and can be under half the real one."]}, "run_times": {"this_property": ["r²SCAN single point, 2 runs (12 atoms): 12 s (32 k-points) and 22 s (120 k-points) on 4 vCPUs (Intel Xeon).", "r²SCAN single point with band energies (12 atoms, 75 k-points, bands at 93 k-points): 10 s on 16 vCPUs (Intel Xeon).", "r²SCAN single point with band energies (12 atoms, 75 k-points, bands at 8 k-points): 23 s on 4 vCPUs (Intel Xeon).", "r²SCAN+SOC single point with band energies (12 atoms, 72 k-points, with a search for the band edges over many further k-points): 17 s on 16 vCPUs (Intel Xeon).", "Together these used 11 vCPU-minutes."]}}